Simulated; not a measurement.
{"material": "amorphous SiO₂/largely crystalline HfO₂ with an oxide layer of 75% Ag and 25% Mo", "family": "dipole layers between amorphous silica and largely crystalline hafnia", "design": {"dopant": "Mo", "codopant": "Ag", "share": 75}, "added_cations_1e14_per_cm2": {"Ag": 5.44, "Mo": 1.81}, "method": "Learned potentials made this structure. NEP89 quenched the two films, and PET-MAD relaxed them, and then, with every mass set to 25 u, melted the middle of the stack at 5000 K, held it at 3200 K for 4.5 ps, cooled it to 1400 K in 9 ps and then to 100 K, and relaxed it. r²SCAN at 500 eV (PAW, Γ point, dipole correction) then relaxed it for up to 12 steps, towards 0.12 eV/Å. Atoms tagged 0 stayed where the potentials put them, and those tagged 2 moved as one body. The undoped stacks' and crystalline oxides' values were calculated beforehand in the DFT code, with the same PAW files. A threshold shift is the vacuum step of a blank, which is the same stack with a layer of HfO₂, less this stack's.", "check_against_measurements": "This method missed its check: for six elements, differences between mean shifts were 0.32 V off, where 0.25 was allowed and predicting no change gives 0.44. That supports a large change's direction, and not its size. The other quantities are unchecked. No measured shift was compared for Ag. No measured shift was compared for Mo.", "limits": "There is no silicon channel, gate metal or fixed charge, and the layer was put at the interface by hand. The potentials have no explicit long-range electrostatics. PET-MAD's energies favour large dipoles more than r²SCAN's do, so it probably exaggerates differences between layers. The slab's free faces can set its gap. The melt's height is fixed by an assumed volume for each oxide, which the added thickness mostly repeats.", "note": "This is one small glass. Its step scatters from glass to glass by 0.6 to 1.2 V, depending on the layer, so only the mean of many is a prediction. A state's shares are as the DFT code divides it among the atoms, and another division would give other shares.", "zero_of_the_shifts": "The blank only adds HfO₂ to HfO₂, which should shift nothing, yet its vacuum step lies 0.26 ± 0.05 V from that of the stack with no layer, for an unknown cause. So the zero of these shifts is unsure by about that much, and those from the blank were mostly more negative than the measured ones.", "threshold_shift_of_all_cells_V": {"mean": -0.892, "standard_error": 0.084, "cells": 124, "mean_from_the_stack_with_no_layer": -0.617}, "r2SCAN": {"vacuum_step_hafnia_less_silica_eV": -0.271, "slab_gap_eV": 0.365, "highest_filled_state_shares": {"O": 0.96, "Si": 0.0, "Hf": 0.04, "Mo": 0.0, "Ag": 0.0}, "lowest_empty_state_shares": {"O": 0.32, "Si": 0.01, "Hf": 0.02, "Mo": 0.0, "Ag": 0.65}, "threshold_shift_V": -1.406, "largest_force_left_eV_per_angstrom": 0.274, "dopants": {"Ag": {"effective_coordination_number": 2.33, "oxygen_bond_angstrom": 2.261, "share_of_its_oxygens_on_Si": 0.31, "share_of_its_oxygens_on_Hf": 0.69}, "Mo": {"effective_coordination_number": 4.07, "oxygen_bond_angstrom": 1.789, "share_of_its_oxygens_on_Si": 0.0, "share_of_its_oxygens_on_Hf": 0.78}}, "Si_O_Si_bridges": 46, "oxygens_on_one_Si": 4, "O_O_bonds": 0}, "structure_from_the_learned_potentials": {"cell_angstrom": [10.5, 10.5, 29.0], "elements": "O O O O Si O O Si Si Si O O Si O O O O Si Si O O O O O Si Si O Si O O O O O Si Si Si O Si Si Si Si O O O O O O Si O O O O O O O O O O Si Si Si O O Si O O Si O O O Si O O O Hf O O Hf O O O Hf O O Hf O Hf Hf O O O O Hf Hf Hf O O O Hf Hf O O O O O O O Hf Hf Hf Hf O O Hf Hf O O O O Hf O O Hf Hf O Hf O Hf O O O Hf O O O O O O Hf O O O O O O Mo O Ag Ag O O Ag O O O O O Mo Ag Ag Ag", "tags": "01001011111001110110111010011010100000000111001001101010000100000110111021211212122221222112111221122222221111111222111112112112121212122222121111111111111111111", "positions_angstrom": [[6.782, 2.084, 7.592], [9.694, 8.344, 10.67], [2.41, 1.189, 8.39], [6.141, 0.869, 5.353], [1.356, 6.073, 11.938], [6.708, 7.78, 6.621], [5.047, 7.483, 12.248], [0.236, 1.041, 11.496], [9.951, 4.984, 9.856], [6.359, 8.445, 12.4], [2.825, 3.225, 12.503], [4.824, 8.987, 5.474], [7.979, 6.825, 7.039], [5.099, 2.056, 12.056], [4.811, 6.079, 9.997], [0.739, 5.762, 10.518], [10.348, 5.186, 8.274], [2.583, 0.353, 9.77], [8.451, 7.489, 10.042], [9.706, 1.882, 7.995], [1.648, 1.179, 10.766], [6.696, 8.255, 13.986], [8.639, 5.911, 10.287], [5.014, 4.557, 7.79], [5.334, 0.681, 11.218], [10.426, 5.354, 6.659], [1.465, 5.712, 6.207], [1.386, 3.336, 13.23], [2.126, 9.338, 9.432], [2.702, 5.34, 8.485], [9.676, 3.584, 10.517], [10.083, 3.88, 6.102], [0.296, 2.232, 12.628], [9.359, 0.531, 8.829], [7.016, 2.098, 5.98], [4.957, 0.007, 6.081], [5.346, 5.989, 5.531], [6.513, 0.741, 8.449], [1.21, 9.049, 8.113], [5.143, 7.518, 6.141], [9.977, 2.309, 6.448], [7.24, 7.998, 11.054], [0.214, 10.144, 12.332], [0.876, 4.899, 12.998], [9.336, 6.486, 6.164], [7.905, 10.429, 8.468], [3.99, 0.188, 10.498], [2.366, 6.455, 7.358], [0.948, 1.643, 6.114], [5.968, 10.016, 12.13], [6.263, 1.123, 9.978], [7.331, 5.355, 7.228], [0.979, 7.558, 12.433], [8.602, 1.874, 5.64], [3.991, 3.625, 10.132], [1.222, 7.476, 7.903], [6.362, 3.542, 5.579], [3.753, 7.246, 7.004], [2.174, 0.802, 6.794], [4.514, 6.146, 11.599], [5.979, 4.816, 6.509], [10.334, 9.829, 8.388], [5.356, 10.391, 7.678], [4.13, 4.898, 9.106], [1.809, 9.721, 6.765], [2.946, 6.04, 11.861], [4.231, 3.381, 11.739], [3.577, 0.885, 5.973], [9.53, 0.869, 10.415], [5.067, 4.718, 12.262], [10.259, 8.601, 12.172], [8.545, 7.534, 8.359], [7.66, 5.58, 21.821], [2.372, 4.222, 19.422], [2.409, 6.699, 22.118], [0.455, 4.676, 17.898], [9.424, 1.716, 19.916], [9.411, 1.447, 22.119], [7.722, 4.545, 17.824], [7.658, 8.106, 21.629], [9.362, 4.293, 19.732], [4.159, 4.115, 23.218], [4.15, 2.858, 21.634], [5.909, 8.071, 23.58], [2.408, 1.45, 22.119], [4.862, 7.358, 17.689], [5.911, 6.697, 22.112], [4.158, 9.364, 23.215], [2.412, 5.265, 23.647], [9.072, 6.935, 19.947], [4.292, 1.463, 18.09], [0.656, 8.105, 21.631], [7.507, 8.196, 19.561], [0.569, 3.183, 19.489], [2.249, 0.557, 18.268], [5.912, 5.263, 23.641], [0.657, 2.856, 21.636], [0.557, 7.126, 18.357], [5.761, 7.961, 15.874], [5.91, 1.448, 22.117], [9.41, 2.82, 23.589], [2.406, 8.072, 23.587], [5.909, 0.012, 23.644], [2.41, 0.014, 23.645], [4.158, 0.333, 21.825], [7.658, 2.856, 21.633], [1.064, 8.694, 15.073], [7.667, 3.143, 19.493], [9.549, 0.558, 18.106], [9.239, 5.93, 18.208], [4.261, 8.108, 19.476], [4.437, 4.201, 17.684], [7.625, 1.836, 17.826], [0.659, 9.361, 23.216], [7.66, 9.36, 23.214], [9.41, 0.01, 23.646], [7.542, 7.165, 17.842], [1.422, 3.096, 14.81], [2.733, 6.74, 19.855], [6.11, 0.421, 18.281], [8.08, 9.931, 18.807], [7.66, 0.331, 21.827], [4.234, 3.055, 19.392], [9.612, 8.512, 15.331], [9.408, 8.069, 23.584], [5.91, 5.572, 17.968], [2.356, 1.712, 19.948], [7.661, 4.114, 23.214], [6.015, 1.722, 19.992], [9.408, 5.263, 23.643], [9.508, 6.758, 16.175], [0.66, 4.112, 23.22], [0.612, 1.998, 17.852], [5.908, 2.823, 23.585], [9.251, 8.342, 13.404], [0.66, 0.329, 21.826], [0.661, 5.578, 21.827], [2.408, 2.822, 23.591], [9.411, 6.697, 22.114], [4.151, 8.108, 21.631], [3.21, 9.431, 18.596], [4.158, 5.582, 21.826], [2.797, 10.375, 13.448], [6.04, 5.951, 15.902], [2.629, 6.17, 16.894], [1.837, 5.933, 18.376], [9.354, 10.331, 16.131], [6.853, 4.836, 14.213], [7.989, 3.029, 15.895], [5.93, 6.824, 19.967], [2.531, 0.401, 16.15], [10.417, 1.587, 15.299], [3.956, 8.439, 15.116], [0.586, 9.977, 18.477], [5.78, 9.45, 19.642], [5.932, 4.214, 19.653], [6.156, 9.721, 16.692], [2.618, 9.607, 14.94], [2.968, 3.666, 16.213], [8.63, 3.71, 12.484], [9.552, 5.003, 14.759]]}, "structure_after_r2SCAN": {"cell_angstrom": [10.5, 10.5, 29.0], "elements": "O O O O Si O O Si Si Si O O Si O O O O Si Si O O O O O Si Si O Si O O O O O Si Si Si O Si Si Si Si O O O O O O Si O O O O O O O O O O Si Si Si O O Si O O Si O O O Si O O O Hf O O Hf O O O Hf O O Hf O Hf Hf O O O O Hf Hf Hf O O O Hf Hf O O O O O O O Hf Hf Hf Hf O O Hf Hf O O O O Hf O O Hf Hf O Hf O Hf O O O Hf O O O O O O Hf O O O O O O Mo O Ag Ag O O Ag O O O O O Mo Ag Ag Ag", "tags": "01001011111001110110111010011010100000000111001001101010000100000110111021211212122221222112111221122222221111111222111112112112121212122222121111111111111111111", "positions_angstrom": [[6.782, 2.084, 7.592], [9.813, 8.391, 10.497], [2.41, 1.189, 8.39], [6.141, 0.869, 5.353], [1.478, 6.218, 11.836], [6.708, 7.78, 6.621], [5.325, 7.356, 12.322], [0.146, 1.053, 11.456], [10.045, 5.074, 9.86], [6.496, 8.492, 12.337], [2.807, 3.212, 12.536], [4.824, 8.987, 5.474], [7.979, 6.825, 7.039], [5.063, 2.035, 12.066], [4.864, 6.059, 9.996], [0.846, 5.904, 10.422], [10.348, 5.186, 8.274], [2.557, 0.341, 9.763], [8.521, 7.54, 10.0], [9.706, 1.882, 7.995], [1.56, 1.118, 10.736], [6.925, 8.423, 13.944], [8.728, 5.977, 10.345], [5.014, 4.557, 7.79], [5.306, 0.68, 11.206], [10.426, 5.354, 6.659], [1.465, 5.712, 6.207], [1.3, 3.431, 13.056], [2.14, 9.32, 9.42], [2.702, 5.34, 8.485], [9.811, 3.679, 10.545], [10.083, 3.88, 6.102], [0.235, 2.278, 12.539], [9.359, 0.531, 8.829], [7.016, 2.098, 5.98], [4.957, 0.007, 6.081], [5.346, 5.989, 5.531], [6.513, 0.741, 8.449], [1.21, 9.049, 8.113], [5.143, 7.518, 6.141], [9.977, 2.309, 6.448], [7.312, 8.128, 10.949], [-0.044, 10.194, 12.328], [0.928, 5.014, 12.819], [9.336, 6.486, 6.164], [7.905, 10.429, 8.468], [3.953, 0.205, 10.508], [2.366, 6.455, 7.358], [0.948, 1.643, 6.114], [5.936, 10.006, 12.11], [6.238, 1.127, 9.976], [7.331, 5.355, 7.228], [1.147, 7.735, 12.281], [8.602, 1.874, 5.64], [3.945, 3.629, 10.142], [1.222, 7.476, 7.903], [6.362, 3.542, 5.579], [3.753, 7.246, 7.004], [2.174, 0.802, 6.794], [4.635, 6.114, 11.609], [5.979, 4.816, 6.509], [10.334, 9.829, 8.388], [5.356, 10.391, 7.678], [4.13, 4.898, 9.106], [1.809, 9.721, 6.765], [3.066, 6.148, 11.871], [4.216, 3.371, 11.742], [3.577, 0.885, 5.973], [9.438, 0.937, 10.393], [5.099, 4.665, 12.251], [10.304, 8.612, 12.019], [8.545, 7.534, 8.359], [7.271, 5.753, 21.39], [1.981, 4.402, 18.946], [2.019, 6.872, 21.687], [0.066, 4.808, 17.462], [9.037, 1.892, 19.474], [9.021, 1.62, 21.688], [7.34, 4.708, 17.408], [7.269, 8.279, 21.198], [8.984, 4.467, 19.309], [3.769, 4.288, 22.787], [3.761, 3.032, 21.204], [5.519, 8.244, 23.15], [2.019, 1.623, 21.688], [4.456, 7.48, 17.317], [5.521, 6.87, 21.682], [3.768, 9.537, 22.785], [2.022, 5.438, 23.217], [8.693, 7.118, 19.514], [3.885, 1.634, 17.673], [0.266, 8.278, 21.201], [7.127, 8.386, 19.149], [0.188, 3.319, 19.065], [1.852, 0.69, 17.855], [5.522, 5.436, 23.211], [0.267, 3.029, 21.206], [0.151, 7.253, 17.768], [5.368, 8.101, 15.647], [5.52, 1.621, 21.687], [9.02, 2.993, 23.159], [2.017, 8.245, 23.156], [5.519, 0.185, 23.214], [2.02, 0.187, 23.215], [3.769, 0.506, 21.395], [7.269, 3.028, 21.203], [0.588, 8.768, 14.821], [7.289, 3.293, 19.099], [9.169, 0.677, 17.701], [8.869, 6.061, 17.853], [3.868, 8.31, 19.088], [4.121, 4.345, 17.319], [7.24, 1.999, 17.411], [0.269, 9.534, 22.786], [7.27, 9.533, 22.784], [9.02, 0.183, 23.215], [7.202, 7.421, 17.351], [1.07, 3.266, 14.657], [2.321, 6.927, 19.392], [5.715, 0.604, 17.861], [7.666, 10.126, 18.416], [7.27, 0.504, 21.397], [3.86, 3.193, 19.012], [9.016, 8.475, 14.933], [9.019, 8.242, 23.153], [5.542, 5.713, 17.633], [1.971, 1.899, 19.508], [7.271, 4.287, 22.783], [5.614, 1.899, 19.558], [9.018, 5.436, 23.213], [9.041, 6.603, 15.653], [0.27, 4.285, 22.79], [0.217, 2.133, 17.406], [5.518, 2.996, 23.155], [9.213, 8.034, 13.033], [0.27, 0.502, 21.396], [0.272, 5.751, 21.397], [2.018, 2.996, 23.16], [9.021, 6.87, 21.684], [3.761, 8.281, 21.201], [2.83, 9.551, 18.08], [3.768, 5.755, 21.396], [2.411, 10.326, 13.147], [5.68, 6.097, 15.542], [2.271, 6.216, 16.437], [1.482, 6.094, 17.934], [8.965, 10.334, 15.744], [7.233, 5.501, 14.206], [7.857, 3.226, 15.635], [5.556, 7.004, 19.513], [2.06, 0.515, 15.749], [10.078, 1.559, 14.946], [3.59, 8.492, 14.802], [0.194, 10.139, 18.18], [5.381, 9.624, 19.206], [5.576, 4.387, 19.287], [5.718, 9.93, 16.271], [2.18, 9.606, 14.654], [2.754, 3.678, 15.895], [8.71, 3.983, 12.436], [10.045, 4.885, 15.001]]}, "run_times": ["melt and quench of 2 cells with the learned potential PET-MAD, 64 runs (161 atoms): 1,907 to 6,423 s each on 4 vCPUs (AMD EPYC, Intel Xeon).", "r²SCAN relaxation, 124 runs (161 atoms): 119 to 1,151 s each on 16 vCPUs (AMD EPYC, Intel Xeon).", "HSE06 single point, 4 runs (161 atoms): 482 to 932 s each on 16 vCPUs (AMD EPYC, Intel Xeon)."]}